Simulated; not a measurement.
{"formula": "Ga2GeSe", "space_group": "I-42d", "property": "relaxed structure and formation energy", "method": {"name": "r²SCAN", "program": "dft", "known_error": "On compounds other than oxides and halides in our tests, it missed measured formation enthalpies by 0.06 eV per atom and volumes by 1.6% on average."}, "notes": ["A learned potential took the relaxation's first steps, and DFT finished it. No distortion of lower symmetry was looked for, except any that an order of spins or orbitals brings, so the crystal may be unstable against one.", "The hull is built from a list of measured and predicted phases of these elements, in the same method. Most of those were relaxed by a learned potential and then loosely by DFT, which in a few left the potential's cell as it was.", "The formation energy is relative to α-Ga, diamond Ge and trigonal Se.", "Our list of phases has no other structure of this formula, so none was compared."], "structure": {"cell": {"a": 5.728, "c": 11.581}, "sites": [["Ga", "8d", 0.2283, 0.25, 0.125], ["Ge", "4a", 0, 0, 0], ["Se", "4b", 0, 0, 0.5]], "relaxed_in": "r²SCAN", "before_relaxation": {"source": "a calculated one from the Alexandria database", "space_group": "I-42d", "cell": {"a": 5.811, "c": 11.745}, "sites": [["Ga", "8d", 0.2289, 0.25, 0.125], ["Ge", "4a", 0, 0, 0], ["Se", "4b", 0, 0, 0.5]]}}, "values": {"formation_energy_eV_per_atom": -0.353, "energy_above_hull_meV_per_atom": 0, "cohesive_energy_eV_per_atom": 3.37, "band_gap_eV": 0.84, "gap_is_direct": true, "least_direct_gap_eV": 0.84, "density_g_per_cm3": 5.09, "volume_Å3_per_atom": 23.75, "magnetic_order": "none", "dimensions_of_bonding": 3, "is_polar": false, "nearest_neighbours_Å": {"Ga–Ge": 2.42, "Ga–Se": 2.56}, "neighbours": {"Ga": "2 Ge at 2.42 Å and 2 Se at 2.56 Å", "Ge": "4 Ga at 2.42 Å [tetrahedron]", "Se": "4 Ga at 2.56 Å [SeGa₄ tetrahedron]"}, "shortest_distances_of_other_pairs_Å": {"Ga–Ga": 3.88}, "lowest_mixture_of_other_formulas": [{"formula": "GaSe", "space_group": "P6_3/mmc", "share_of_atoms": 0.5, "formation_energy_eV_per_atom": -0.693, "structure_is_from": "the Materials Project"}, {"formula": "Ga", "share_of_atoms": 0.25}, {"formula": "Ge", "share_of_atoms": 0.25}], "energy_above_that_mixture_meV_per_atom": -6}, "notes_on_the_results": {"notes": ["The relaxed crystal is itself among the listed phases, one from Alexandria.", "No moments survive from a start with parallel spins.", "The band gap is direct, at Γ.", "At its size, the gap in r²SCAN is typically 20 to 40% too narrow, by our tests, and can be under half the real one."]}, "run_times": {"relaxation_and_ground_state": ["The learned potential PET-MAD, first guess at the structure, which DFT may not use (8 atoms): 18 s on 4 vCPUs (AMD EPYC).", "r²SCAN single point, 2 runs (8 atoms): 8 s (200 k-points) and 19 s (75 k-points, spin-polarised) on 4 vCPUs (AMD EPYC).", "r²SCAN relaxation (8 atoms, 5×5×5 k-mesh, 4 steps): 27 s on 4 vCPUs (AMD EPYC).", "r²SCAN single point with band energies, 2 runs (8 atoms, 147 k-points): 7 s (bands at 4 k-points) and 18 s (bands at 70 k-points) on 4 vCPUs (AMD EPYC).", "Together these used 6.5 vCPU-minutes."]}}